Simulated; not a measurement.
{"formula": "Ba3Cu2Ga9", "space_group": "Immm", "property": "optical response and colour of a metal", "method": {"name": "r²SCAN", "program": "dft", "known_error": "In our tests on 21 metals, its reflectance near 633 nm missed the measured one by 4 percentage points in the median, but by 19 to 28 in copper, TiN and AuAl₂, and in an earlier test by 38 in VN."}, "notes": ["The spectrum is that of independent particles, without local fields or spin–orbit coupling. The free electrons' damping isn't calculated, but taken as 0.1 eV. The transitions between bands are smeared by 0.1 eV, and their lifetimes, which would smooth peaks and dips, are left out.", "A reflectance is a flat surface's at normal incidence, and the colour is that of its mirror reflection in daylight. They and ε are means over polarisations. The film is free-standing and has that mean ε, and the sunlight is AM1.5G. The sphere is far smaller than the wavelength, and a value for a range is a mean over photon energy.", "The lowest plasmon is taken as the first energy at which ε₁ rises through zero with an ε₂ under 2, or under 5 if that zero is sharp. The strongest peak of energy loss can lie far higher. Over 8 eV ε₁ often grazes zero, so the plasmon can be many eV wide, and another zero could have counted. Its energy hasn't been tested against measurement."], "caution": "The crystal's structure or ground state is in some doubt; see the notes after the results.", "values": {"unscreened_plasma_energy_of_free_electrons_eV": 3.37, "least_unscreened_plasma_energy_over_polarisations_eV": 2.99, "polarisation_of_plasmon_and_onset": "along a", "lowest_plasmon_eV": 11.56, "interband_onset_eV": null, "reflectance_percent": {"450 nm": 62, "550 nm": 61, "633 nm": 61, "650 nm": 60}, "permittivity_at_633_nm": {"ε1": -3.1, "ε2": 30}, "interband_ε2": {"0.5 eV": 60, "0.75 eV": 41, "1 eV": 33, "1.25 eV": 35, "1.5 eV": 30, "2 eV": 29, "3 eV": 13, "5 eV": 6.0}, "plasmonic_quality_−ε1/ε2_at_633_nm": 0.11, "colour_CIELAB": {"L*": 82, "a*": 1, "b*": 0, "C*": 1}, "sunlight_absorbed_by_an_opaque_piece_percent": 39, "daylight_through_a_10_nm_film_percent": 18, "width_of_hyperbolic_range_eV": 0.0, "absorption_of_a_small_sphere_in_water_um2_per_um3": {"400 to 700 nm": 14, "700 to 1350 nm": 4.4}, "mean_interband_ε2_from_800_to_2500_nm": 38}, "structure": {"cell": {"a": 4.295, "b": 11.695, "c": 12.428}, "sites": [["Ba", "2a", 0, 0, 0], ["Ba", "4i", 0, 0, 0.292], ["Cu", "4h", 0, 0.2045, 0.5], ["Ga", "2d", 0.5, 0, 0.5], ["Ga", "8l", 0, 0.299, 0.113], ["Ga", "8l", 0, 0.3179, 0.3287]], "relaxed_in": "r²SCAN", "starting_structure": "a guess, made by putting other elements into a known structure and scaling its cell"}, "ground_state": {"method": "r²SCAN", "program": "dft", "energy_above_hull_meV_per_atom": 106, "magnetic_order": "none"}, "notes_on_the_results": {"notes": ["The free electrons' plasma energy is 3.37 eV (4.0 along a, 3.0 along b and 3.1 along c). The plasmon is given for light polarised along a, where the crystal conducts best. That polarisation's ε₁ first rises through zero at 0.84 eV, but with an ε₂ of 29 that is too damped to count as a plasmon. The lowest zero that is sharp, or has little loss, is the plasmon at 11.56 eV.", "For light polarised along a, the ε₂ of the transitions between bands is already over 1 at 0.3 eV, the lowest energy that is looked at, so no onset is given. A clear window, in which it stays under 1 just above the plasmon, is looked for only where the plasmon lies under 5 eV.", "At 633 nm, by axis, ε is 3.3 + 26i along a, −5.3 + 25i along b and −7.5 + 38i along c. Depending on the polarisation, it reflects 56% along a, 61% along b and 67% along c, a contrast of 11 points.", "The absorption of a small sphere of it in water has no strong, clear peak between 0.5 and 5 eV, but rises to 86 μm² per μm³ by 5 eV. The sphere's plasmon needs ε₁ near −3.5 and a small ε₂.", "From 1.29 eV to 2.09 eV, ε₁ is negative for one polarisation and positive for another, and that is the widest of several such stretches. But to count as hyperbolic it has to be larger in size than ε₂ in both, and no such range is 0.05 eV wide. Within that stretch it comes nearest at 1.92 eV, where ε is 4.1 + 25i along a, −4.5 + 26i along b and −5.3 + 38i along c.", "The remaining notes are on the crystal's structure and ground state.", "The crystal's relaxation moved far from the starting structure."]}, "run_times": {"this_property": ["r²SCAN single point with independent-particle optics (14 atoms, 192 k-points, 197 bands, k·p interpolation between the k-points): 3.2 min on 4 vCPUs (Intel Xeon)."]}}